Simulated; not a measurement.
{"material": "amorphous SiO₂/largely crystalline HfO₂ with an oxide layer of 50% Dy and 50% Sr", "family": "dipole layers between amorphous silica and largely crystalline hafnia", "design": {"dopant": "Dy", "codopant": "Sr", "share": 50}, "added_cations_1e14_per_cm2": {"Dy": 3.63, "Sr": 3.63}, "method": "Learned potentials made this structure. NEP89 quenched the two films, and PET-MAD relaxed them, and then, with every mass set to 25 u, melted the middle of the stack at 5000 K, held it at 3200 K for 4.5 ps, cooled it to 1400 K in 9 ps and then to 100 K, and relaxed it. r²SCAN in our DFT code at 500 eV (PAW, Γ point, dipole correction) then relaxed it for up to 12 steps, towards 0.12 eV/Å. Atoms tagged 0 stayed where the potentials put them, and those tagged 2 moved as one body. The undoped stacks' and crystalline oxides' values were calculated beforehand in our DFT code, with the same PAW files. A threshold shift is the vacuum step of a blank, which is the same stack with a layer of HfO₂, less this stack's. The learned potential is poor for open 4f shells, so it melted Y in place of Dy, and only the DFT relaxation tells the two apart. There Dy is trivalent, with its 4f electrons held in the core, so their levels are left out of the gap.", "check_against_measurements": "This method missed its check: for six elements, differences between mean shifts were 0.32 V off, where 0.25 was allowed and predicting no change gives 0.44. That supports a large change's direction, and not its size. The other quantities are unchecked. Measured with Dy alone, in other stacks: about −0.25 V from a 1 nm cap, of which an unknown share reached the interface (Van Elshocht et al., Journal of Vacuum Science and Technology B 27, 209, 2009). Measured with Sr alone, in other stacks: the most negative of five caps of unknown dose (Kirsch et al., Applied Physics Letters, 2008), whose shifts were 0.25 to 0.6 V in size (Sivasubramani et al., VLSI Symposium 2007).", "limits": "There is no silicon channel, gate metal or fixed charge, and the layer was put at the interface by hand. The potentials have no explicit long-range electrostatics. PET-MAD's energies favour large dipoles more than r²SCAN's do, so it probably exaggerates differences between layers. The slab's free faces can set its gap. The melt's height is fixed by an assumed volume for each oxide, which the added thickness mostly repeats.", "note": "This is one small glass. Its step scatters from glass to glass by 0.6 to 1.2 V, depending on the layer, so only the mean of many is a prediction. A state's shares are as our DFT code divides it among the atoms, and another division would give other shares.", "caution": "Some of these results are doubtful; see the notes after them.", "zero_of_the_shifts": "The blank only adds HfO₂ to HfO₂, which should shift nothing, yet its vacuum step lies 0.26 ± 0.05 V from that of the stack with no layer, for an unknown cause. So the zero of these shifts is unsure by about that much, and those from the blank were mostly more negative than the measured ones.", "threshold_shift_of_all_cells_V": {"mean": -0.905, "standard_error": 0.085, "cells": 127, "mean_from_the_stack_with_no_layer": -0.65}, "r2SCAN": {"vacuum_step_hafnia_less_silica_eV": -0.882, "slab_gap_eV": 4.017, "highest_filled_state_shares": {"O": 0.94, "Si": 0.0, "Hf": 0.05, "Sr": 0.01, "Dy": 0.0}, "lowest_empty_state_shares": {"O": 0.64, "Si": 0.07, "Hf": 0.06, "Sr": 0.12, "Dy": 0.11}, "threshold_shift_V": -0.289, "largest_force_left_eV_per_angstrom": 0.119, "dopants": {"Dy": {"effective_coordination_number": 5.05, "oxygen_bond_angstrom": 2.25, "share_of_its_oxygens_on_Si": 0.71, "share_of_its_oxygens_on_Hf": 0.41}, "Sr": {"effective_coordination_number": 5.44, "oxygen_bond_angstrom": 2.58, "share_of_its_oxygens_on_Si": 0.55, "share_of_its_oxygens_on_Hf": 0.55}}, "Si_O_Si_bridges": 41, "oxygens_on_one_Si": 15, "O_O_bonds": 0}, "structure_from_the_learned_potentials": {"cell_angstrom": [10.5, 10.5, 29.0], "elements": "O O O O O Si Si O O O O O O O Si O O Si O O O Si Si Si Si O O Si O O O Si O Si O O O O O O O Si O O O Si O Si O O Si Si O O Si O Si O O Si Si O O O Si O Si O O Si O Si Hf Hf Hf Hf Hf O O O O Hf O O Hf O Hf Hf Hf O O O O Hf O Hf O O O O O O O O O O O O O O O Hf Hf O Hf O Hf O O O Hf O Hf O O O O Hf O Hf O Hf Hf Hf O O O O O O O O O Hf O Sr Dy Dy O Sr O Sr O Sr O Dy O O O O Dy O", "tags": "111011110011111000011110100010110000011011011000010000010010110001100001212121212122212122111222111222212211211212212212111122111111212212212211111111111111111111", "positions_angstrom": [[6.658, 7.532, 16.493], [1.988, 7.517, 10.4], [2.332, 4.481, 9.904], [6.349, 4.383, 5.698], [7.01, 9.027, 9.162], [5.2, 8.125, 16.091], [3.96, 9.274, 11.758], [4.919, 10.453, 12.362], [3.03, 7.819, 6.05], [0.044, 4.913, 8.428], [10.218, 0.384, 9.841], [6.088, 5.623, 11.991], [7.794, 10.287, 11.424], [6.135, 2.6, 10.173], [3.833, 3.237, 13.419], [4.617, 9.996, 6.219], [5.6, 1.878, 5.704], [1.66, 4.864, 8.485], [2.139, 3.711, 7.452], [10.091, 2.966, 14.43], [5.482, 3.385, 13.154], [8.918, 2.549, 13.41], [2.469, 8.662, 9.42], [7.954, 4.515, 5.962], [6.127, 6.941, 11.05], [3.749, 8.804, 8.399], [10.024, 2.492, 7.384], [2.183, 3.877, 5.831], [1.772, 3.182, 16.604], [4.959, 3.397, 7.777], [7.475, 7.773, 11.512], [6.586, 4.628, 13.207], [3.728, 3.622, 5.402], [8.817, 10.15, 6.098], [9.662, 0.844, 5.367], [1.021, 2.878, 5.236], [1.15, 9.013, 8.397], [4.827, 7.869, 11.437], [6.303, 6.634, 9.452], [2.187, 6.271, 7.889], [2.952, 8.873, 13.006], [2.627, 2.978, 10.465], [5.723, 0.973, 8.177], [9.438, 8.557, 9.983], [3.051, 9.803, 10.526], [6.803, 7.678, 8.249], [1.872, 5.429, 5.423], [10.202, 9.527, 8.881], [5.679, 7.827, 7.08], [3.17, 3.1, 11.979], [5.149, 3.364, 6.15], [10.038, 2.383, 5.756], [9.385, 9.998, 7.6], [8.171, 4.303, 7.578], [5.798, 0.552, 6.595], [3.652, 2.119, 9.58], [9.48, 3.697, 8.326], [8.848, 3.365, 5.216], [9.585, 1.93, 12.028], [4.233, 8.568, 6.885], [7.931, 9.012, 10.499], [9.265, 2.964, 9.745], [7.244, 10.468, 6.215], [8.555, 5.945, 5.446], [9.135, 7.288, 6.165], [1.213, 2.256, 10.556], [5.157, 2.296, 8.953], [8.223, 7.359, 7.524], [0.26, 7.228, 6.343], [1.817, 6.752, 6.378], [8.934, 8.699, 5.363], [10.17, 1.848, 10.527], [0.933, 1.364, 23.348], [5.126, 4.992, 19.589], [3.527, 3.114, 22.263], [10.292, 8.235, 19.421], [8.776, 6.614, 22.24], [6.166, 5.042, 17.814], [2.411, 4.863, 21.967], [9.354, 6.031, 15.476], [7.656, 4.865, 21.955], [2.484, 2.907, 18.479], [4.898, 3.118, 23.736], [7.34, 10.108, 23.773], [6.192, 1.363, 23.359], [3.728, 10.176, 20.08], [3.528, 6.616, 22.26], [7.854, 3.166, 18.147], [8.774, 10.114, 22.239], [2.085, 3.112, 23.784], [1.43, 0.986, 18.531], [3.996, 1.468, 17.99], [3.724, 6.525, 20.111], [6.193, 4.864, 23.356], [10.142, 3.114, 23.715], [0.937, 4.862, 23.35], [0.883, 3.336, 19.549], [7.99, 3.866, 12.904], [6.304, 10.131, 19.527], [4.938, 1.37, 21.778], [4.938, 8.364, 21.776], [7.341, 6.614, 23.771], [2.083, 6.614, 23.777], [3.975, 6.994, 16.101], [7.657, 8.364, 21.952], [10.185, 1.368, 21.758], [9.157, 1.659, 17.921], [7.376, 3.514, 16.259], [10.185, 8.368, 21.76], [9.887, 8.898, 14.418], [3.773, 3.058, 20.156], [6.194, 8.362, 23.355], [7.54, 5.637, 16.414], [7.341, 3.115, 23.773], [0.937, 8.365, 23.347], [1.012, 6.332, 19.398], [3.526, 10.117, 22.259], [4.897, 10.117, 23.731], [5.237, 8.4, 14.427], [2.082, 10.115, 23.78], [3.004, 10.03, 17.948], [9.086, 6.701, 20.145], [5.141, 1.234, 19.719], [1.38, 6.301, 16.708], [10.144, 6.615, 23.714], [4.897, 6.616, 23.736], [8.923, 4.874, 17.987], [5.386, 8.356, 19.789], [2.166, 10.096, 16.088], [2.657, 6.734, 18.241], [4.141, 8.233, 18.238], [10.498, 7.606, 15.808], [8.774, 3.115, 22.24], [10.088, 4.983, 19.67], [2.409, 1.366, 21.965], [10.185, 4.862, 21.762], [8.93, 3.124, 20.104], [2.412, 8.368, 21.966], [4.935, 4.869, 21.777], [9.707, 8.218, 17.518], [10.141, 10.12, 23.713], [7.656, 1.364, 21.961], [9.557, 10.078, 19.992], [10.242, 1.452, 19.6], [1.665, 8.638, 18.624], [4.818, 3.71, 16.245], [6.484, 1.477, 11.907], [3.786, 10.306, 14.627], [6.278, 6.635, 19.859], [0.636, 8.12, 12.274], [6.428, 5.409, 14.601], [0.26, 1.138, 16.119], [3.515, 4.767, 18.169], [7.6, 9.324, 13.906], [3.292, 4.552, 14.206], [0.942, 4.666, 15.243], [3.759, 1.972, 14.393], [4.817, 9.709, 16.473], [6.239, 2.908, 19.309], [7.831, 1.4, 13.791], [3.535, 6.811, 13.978], [1.358, 6.687, 14.121]]}, "structure_after_r2SCAN": {"cell_angstrom": [10.5, 10.5, 29.0], "elements": "O O O O O Si Si O O O O O O O Si O O Si O O O Si Si Si Si O O Si O O O Si O Si O O O O O O O Si O O O Si O Si O O Si Si O O Si O Si O O Si Si O O O Si O Si O O Si O Si Hf Hf Hf Hf Hf O O O O Hf O O Hf O Hf Hf Hf O O O O Hf O Hf O O O O O O O O O O O O O O O Hf Hf O Hf O Hf O O O Hf O Hf O O O O Hf O Hf O Hf Hf Hf O O O O O O O O O Hf O Sr Dy Dy O Sr O Sr O Sr O Dy O O O O Dy O", "tags": "111011110011111000011110100010110000011011011000010000010010110001100001212121212122212122111222111222212211211212212212111122111111212212212211111111111111111111", "positions_angstrom": [[6.835, 7.603, 16.242], [2.039, 7.466, 10.348], [2.321, 4.451, 9.894], [6.349, 4.383, 5.698], [7.021, 8.996, 9.196], [5.279, 8.135, 16.051], [4.004, 9.267, 11.633], [4.961, 10.459, 12.198], [3.03, 7.819, 6.05], [0.044, 4.913, 8.428], [10.219, 0.378, 9.825], [5.997, 5.539, 11.872], [7.835, 10.154, 11.497], [6.074, 2.569, 10.193], [3.873, 3.195, 13.332], [4.617, 9.996, 6.219], [5.6, 1.878, 5.704], [1.66, 4.864, 8.485], [2.139, 3.711, 7.452], [10.181, 2.988, 14.273], [5.535, 3.33, 13.146], [8.924, 2.552, 13.378], [2.461, 8.647, 9.39], [7.954, 4.515, 5.962], [6.127, 6.875, 10.965], [3.749, 8.804, 8.399], [10.024, 2.492, 7.384], [2.183, 3.877, 5.831], [1.914, 3.176, 16.392], [4.959, 3.397, 7.777], [7.512, 7.616, 11.437], [6.606, 4.594, 13.076], [3.728, 3.622, 5.402], [8.817, 10.15, 6.098], [9.662, 0.844, 5.367], [1.021, 2.878, 5.236], [1.15, 9.013, 8.397], [4.864, 7.858, 11.324], [6.289, 6.576, 9.37], [2.187, 6.271, 7.889], [3.035, 8.848, 12.887], [2.618, 2.936, 10.418], [5.723, 0.973, 8.177], [9.468, 8.527, 9.967], [3.008, 9.808, 10.474], [6.803, 7.678, 8.249], [1.872, 5.429, 5.423], [10.202, 9.527, 8.881], [5.679, 7.827, 7.08], [3.264, 3.038, 11.879], [5.149, 3.364, 6.15], [10.038, 2.383, 5.756], [9.385, 9.998, 7.6], [8.171, 4.303, 7.578], [5.798, 0.552, 6.595], [3.588, 2.077, 9.476], [9.48, 3.697, 8.326], [8.848, 3.365, 5.216], [9.493, 1.845, 11.982], [4.233, 8.568, 6.885], [7.962, 8.918, 10.529], [9.265, 2.962, 9.739], [7.244, 10.468, 6.215], [8.555, 5.945, 5.446], [9.135, 7.288, 6.165], [1.192, 2.249, 10.611], [5.126, 2.281, 8.949], [8.223, 7.359, 7.524], [0.26, 7.228, 6.343], [1.817, 6.752, 6.378], [8.934, 8.699, 5.363], [10.154, 1.833, 10.518], [1.275, 1.347, 23.015], [5.431, 4.98, 19.28], [3.869, 3.097, 21.93], [10.678, 8.196, 19.176], [9.117, 6.597, 21.907], [6.414, 5.102, 17.518], [2.753, 4.846, 21.635], [9.524, 6.216, 15.202], [7.998, 4.848, 21.622], [2.752, 2.889, 18.186], [5.24, 3.101, 23.404], [7.682, 10.091, 23.44], [6.534, 1.345, 23.026], [4.078, 10.123, 19.721], [3.87, 6.599, 21.928], [8.217, 3.144, 17.785], [9.115, 10.097, 21.906], [2.426, 3.094, 23.451], [1.732, 0.931, 18.242], [4.264, 1.48, 17.687], [4.082, 6.553, 19.756], [6.534, 4.847, 23.024], [10.484, 3.096, 23.382], [1.279, 4.844, 23.017], [1.186, 3.276, 19.305], [8.008, 3.835, 12.77], [6.645, 10.126, 19.213], [5.279, 1.353, 21.445], [5.28, 8.347, 21.443], [7.683, 6.597, 23.438], [2.425, 6.597, 23.444], [4.066, 6.948, 15.891], [7.999, 8.346, 21.619], [10.526, 1.35, 21.425], [9.476, 1.62, 17.563], [7.666, 3.571, 15.934], [10.527, 8.351, 21.427], [10.125, 9.077, 14.325], [4.121, 3.043, 19.84], [6.536, 8.344, 23.022], [7.755, 5.709, 16.142], [7.682, 3.098, 23.44], [1.278, 8.348, 23.015], [1.361, 6.274, 19.128], [3.868, 10.1, 21.927], [5.238, 10.1, 23.399], [5.305, 8.388, 14.322], [2.424, 10.097, 23.448], [3.291, 10.029, 17.684], [9.431, 6.678, 19.819], [5.468, 1.224, 19.385], [1.536, 6.244, 16.521], [10.485, 6.598, 23.381], [5.239, 6.598, 23.403], [9.24, 4.877, 17.646], [5.776, 8.319, 19.475], [2.312, 9.899, 15.866], [2.976, 6.674, 17.898], [4.633, 8.144, 17.804], [10.805, 7.684, 15.593], [9.116, 3.098, 21.907], [10.413, 4.961, 19.337], [2.751, 1.349, 21.632], [10.527, 4.845, 21.429], [9.221, 3.1, 19.753], [2.754, 8.35, 21.634], [5.277, 4.852, 21.444], [10.035, 8.278, 17.32], [10.483, 10.103, 23.381], [7.998, 1.346, 21.629], [9.884, 10.055, 19.703], [10.535, 1.416, 19.274], [2.085, 8.558, 18.392], [5.162, 3.563, 16.028], [6.591, 1.403, 11.875], [3.909, 10.264, 14.424], [6.634, 6.599, 19.603], [0.705, 8.157, 12.19], [6.515, 5.446, 14.427], [0.525, 1.063, 15.768], [3.804, 4.714, 17.871], [7.727, 9.311, 14.158], [3.342, 4.541, 14.055], [1.098, 4.683, 15.051], [3.758, 1.931, 14.295], [4.99, 9.821, 16.248], [6.545, 2.863, 18.853], [7.846, 1.413, 13.821], [3.728, 6.798, 13.765], [1.535, 6.744, 13.97]]}, "notes_on_the_results": {"known_limit": "Where our DFT code holds a lanthanide's 4f shell in the core, it uses pslibrary's PAW files with an added f projector. That projector was set by agreement with VASP, so a repeat in VASP isn't wholly independent. "}, "run_times": ["melt and quench of 2 cells with the learned potential PET-MAD, 64 runs (162 atoms): 2,756 to 5,917 s each on 4 vCPUs (AMD EPYC, Intel Xeon).", "r²SCAN relaxation in our DFT code, 128 runs (162 atoms): 117 to 657 s each on 16 vCPUs (AMD EPYC, Intel Xeon).", "HSE06 single point in our DFT code, 3 runs (162 atoms): 577 to 1,061 s each on 16 vCPUs (AMD EPYC, Intel Xeon)."]}